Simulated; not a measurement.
{"formula": "NiRhP", "space_group": "P4/nmm", "property": "Seebeck coefficient against doping and temperature", "of": {"carriers": "holes"}, "method": {"name": "Boltzmann equation at a constant relaxation time, on HSE06's bands with spin–orbit coupling, as our own script fitted them to its levels and r²SCAN's", "program": "The DFT code and BoltzTraP2 26.3.1", "known_error": "In our tests on five undoped semimetals at 300 K, it had the wrong sign in two, and missed the measured coefficients by 8 to 79 μV/K, while it gave another, Fe₂VAl, a false gap of about 1 eV. In later tests with the DFT code on ScAs and WSi₂, whose bands overlap by over 1 eV, it had the right signs, and missed their small coefficients by up to 7 μV/K. Our only test on a doped crystal whose bands overlap by over 0.1 eV in r²SCAN was Cu₃SbSe₄, which is really a semiconductor, and there it missed measured coefficients by up to 370 μV/K."}, "notes": ["Each mass is that of one parabolic band with as many holes and the same conductivity or Seebeck coefficient. Those are of the holes alone, and count the undoped crystal's own among them.", "The values without an axis are for grains of all orientations side by side.", "While one sign of carrier conducts, the coefficient depends on how the relaxation time changes with energy, and not on its length. The second set of values has scattering in proportion to the density of states, which in doped crystals missed measurements by more, nearly always falling short, and sometimes had the wrong sign. Among undoped semimetals it had the measured sign in CoSi, NbP, NbAs, TaAs and ScAs, but on r²SCAN's bands not in Fe₂VAl.", "Doping only moves the Fermi level in the static crystal's bands, which is crude at 10²¹ per cm³. Phonon drag and polarons are left out, and whether the crystal can be so doped or so heated isn't calculated."], "caution": "Some of these results are doubtful; see the notes after them.", "values": {"seebeck_coefficient_microvolt_per_K": null}, "structure": {"origin_choice": 2, "cell": {"a": 3.491, "c": 5.833}, "sites": [["Ni", "2a", 0.75, 0.25, 0], ["Rh", "2c", 0.25, 0.25, 0.3682], ["P", "2c", 0.25, 0.25, 0.753]], "relaxed_in": "r²SCAN", "starting_structure": "a calculated one from the Materials Project"}, "ground_state": {"method": "r²SCAN", "program": "dft", "energy_above_hull_meV_per_atom": 0, "magnetic_order": "none"}, "notes_on_the_results": {"notes": ["The fit to HSE06's levels misses by more than our check allows. So the figures are only a guide, and aren't counted as this crystal's values.", "The bands are r²SCAN's, corrected by a fit to HSE06's own levels at 84 k-points. Near the edges the fit misses a point that is left out of it by about 42 meV, on average.", "The bands have an overlap of 2.43 eV, against an overlap of 1.59 eV in r²SCAN with spin–orbit coupling. A narrow gap or an overlap can change much with the method, and these results with it. HSE06 was made self-consistent on a thin k-mesh, which can widen a narrow gap by about 0.05 eV.", "Within 0.3 eV of their top, the valence bands have maxima at Z (one valley). Valleys with a barrier of under 15 meV between them count as one.", "BoltzTraP2 interpolated the bands from 828 k-points that symmetry leaves distinct, and misses further points in and around the overlap by about 3 meV.", "If the real crystal has a gap, even HSE06 may leave it too narrow or closed, since the structure was relaxed without one, which can move the bonds that set it.", "The undoped crystal's own electrons and holes change the coefficient by 10 μV/K or more up to 10²¹ per cm³ at 300 K, up to 10²¹ at 600 K and up to 10²¹ at 900 K, and the second set's often at heavier doping and lower temperature too. Those values, of which some even have their sign reversed, hang on the overlap, and on giving electrons and holes the same relaxation time.", "The undoped values hang on the overlap, and the coefficient above all on the assumption that electrons and holes have the same relaxation time. At 300 and 600 K the two sets disagree even in its sign, so the bands alone don't settle it.", "No doping that was calculated gives the coefficient the carriers' own sign, so they have no power factor."]}, "run_times": {"this_property": ["r²SCAN+SOC single point with band energies, 11 runs (6 atoms, 720 k-points): from 7 s (bands at 6 k-points) to 17 s (bands at 133 k-points) on 16 vCPUs (AMD EPYC), summing to 2.3 min.", "Gaussian-process model of a hybrid's correction to the bands, 5 runs: 1 to 2 s each on 4 vCPUs (AMD EPYC), summing to 7 s.", "HSE06+SOC single point with band energies, 4 runs (6 atoms, 75 k-points, light settings): from 3.9 min (bands at 21 k-points) to 4.9 min (bands at 17 k-points) on 16 vCPUs (AMD EPYC), summing to 17 min.", "BoltzTraP2, band interpolation and Boltzmann transport (6 atoms, 13 bands, 828 irreducible k-points): 53 s on 4 vCPUs (AMD EPYC).", "BoltzTraP2, band interpolation and search for valleys (6 atoms, 13 bands, 828 irreducible k-points): 40 s on 4 vCPUs (AMD EPYC).", "Together these used 5.1 vCPU-hours."]}}